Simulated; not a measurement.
{"formula": "Y4PtS2", "space_group": "Cmcm", "property": "orbital make-up of the electronic states", "method": {"name": "r²SCAN, with Löwdin's projections of the states", "program": "our DFT code", "known_error": "In our tests on 61 crystals, our DFT code and VASP agreed within 0.05 eV on a centre and 1 point on a share nine times in ten, but another choice of orbitals often changes a share by 10 to 60% of itself, and typically moves a centre by 0.1 eV, or by 0.3 for an early metal's d and 0.7 for a metal's p."}, "notes": ["Our DFT code projects the states on free atoms' orbitals, made orthogonal by Löwdin's method, and our own script averages over energy, so counts and shares are approximate.", "A shell's centre is the mean energy of the middle 80% of its filled states, over all its element's atoms, and its marks are the means around their 10% and 90% points. Its count includes its share of the bonds, so a formally empty shell has one too.", "Energies are from the Fermi level, and states are counted down to −12 eV, or −17 for Y 4d and S 3p. A shell may have gaps between its marks, so its centre is a mean and needn't be a level. Weight in a distant band can pull a mark far out, and the centre too.", "Densities of states are of both spins, and are converged to about 5%, except beside narrow peaks and in dips. Those at the Fermi level are averaged over about 0.1 eV, so beside a steep edge they take in its tail.", "The rest of the states lies in shells that aren't named, such as most elements' outer s, or in no orbital, as between the atoms. Most metals' empty p shells aren't projected on, so their neighbours' counts and shares take in part of that weight.", "The d shell of Y is wide enough to take in part of the neighbours' states, so its weight in the filled states and at the Fermi level can be too high.", "These states are calculated without spin–orbit coupling, which would split Pt 5d."], "caution": "The crystal's structure or ground state is in some doubt; see the notes after the results.", "values": {"filled_shells": {"Y 4d": {"electrons_per_atom": 2.1, "centre_eV": -2.61, "lower_mark_eV": null, "upper_mark_eV": -0.3}, "Pt 5d": {"electrons_per_atom": 8.9, "centre_eV": -3.37, "lower_mark_eV": -3.8, "upper_mark_eV": -3.0}, "S 3p": {"electrons_per_atom": 4.6, "centre_eV": -5.15, "lower_mark_eV": -6.0, "upper_mark_eV": -4.1}}, "states_at_the_fermi_level_per_eV_per_atom": 0.47, "mean_states_per_eV_per_atom_in_ranges_from_the_fermi_level": {"−1.5 to 0 eV": 0.56, "−0.3 to 0 eV": 0.52, "0 to 0.3 eV": 0.45, "0 to 1.5 eV": 0.56}, "shares_at_the_fermi_level_percent": {"Y 4d": 76, "Pt 5d": 4, "S 3p": 4, "the rest": 16}, "states_at_the_fermi_level_per_eV_per_atom_of_its_element": {"Y 4d": 0.62, "Pt 5d": 0.14, "S 3p": 0.057}}, "structure": {"cell": {"a": 3.829, "b": 12.783, "c": 13.631}, "sites": [["Y", "4a", 0, 0, 0], ["Y", "4c", 0, 0.4473, 0.25], ["Y", "8f", 0, 0.2821, 0.6246], ["Pt", "4c", 0, 0.1099, 0.25], ["S", "8f", 0, 0.3618, 0.0614]], "relaxed_in": "r²SCAN", "starting_structure": "a calculated one from the Alexandria database"}, "ground_state": {"method": "r²SCAN", "program": "our DFT code", "energy_above_hull_meV_per_atom": 13, "magnetic_order": "ferromagnetic", "kind_of_order_is_decided_in_this_method": false}, "notes_on_the_results": {"notes": ["Part of Y 4d lies far down, among the s bands, which pull its lower mark down to −7.7 eV, so that isn't given as a value.", "Within 1.5 eV of the Fermi level the density of states, per eV and atom and averaged over about 0.1 eV, is highest (1.07) at −0.70 eV. It stays above half of that from −0.97 to −0.33 eV. Within 1.5 eV of the Fermi level it is lowest (0.10) at the lower end of that range.", "The remaining notes are on the crystal's structure and ground state.", "The magnetic order is undecided, since the lowest states are too close to rank with confidence. DFT often gives a metal weak moments that the real one lacks, so this one's may not be real."]}, "run_times": {"this_property": ["Our DFT code, r²SCAN single point with density of states (14 atoms, 300 k-points, 1,620-point k-mesh for the density of states, spin-polarised): 2.0 min on 16 vCPUs (AMD EPYC)."]}}